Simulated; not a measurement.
{"formula": "Li2O", "space_group": "Fm-3m", "property": "point defect", "of": {"defect": "interstitial Li"}, "method": {"name": "DD-RSH-CAM supercell at one k-point, with the atoms held where r²SCAN left them after a search in PBEsol, and corrected for its size", "program": "VASP 6.6.1, with our DFT code for the band gap and the permittivities, and pydefect 0.10.1 for the correction", "known_error": "This sort of defect wasn't checked systematically, but donors' levels deeper than 0.1 eV were 0.4 eV from measured ones on average, and anion vacancies' 0.2 eV."}, "notes": ["Charges from +1 to −1 were calculated, in a supercell of 81 atoms whose images lie 9.7 Å apart. There, at one mean-value k-point, away from Γ, VASP relaxed three defect structures with PBEsol, and then, with r²SCAN, the best at each charge that the defect held. A relaxation stops, often at its first step in the second functional, once it is predicted to gain under 4 meV more in the first or 8 meV in the second, and that gain is counted. One that runs out of steps may have up to 50 meV left. The size correction (after Kumagai and Oba) uses a static permittivity of 7.0.", "Only the nearest neighbours are listed, so longer bonds may be left out.", "The remaining notes are on the crystal's structure and ground state.", "The gap in r²SCAN is typically 20 to 30% too narrow, by our tests."], "caution": "Some of these results are doubtful; see the notes after them.", "structure": {"cell": {"a": 4.573}, "sites": [["Li", "8c", 0.25, 0.25, 0.25], ["O", "4a", 0, 0, 0]], "relaxed_in": "r²SCAN", "starting_structure": "a measured one from the Crystallography Open Database"}, "values": {"host_band_gap_eV": 9.12, "stable_charges": [1, 0], "transition_levels": [{"charges": "+1/0", "above_valence_band_eV": 8.98, "below_conduction_band_eV": 0.14, "kind": "shallow donor"}]}, "ground_state": {"method": "r²SCAN", "program": "our DFT code", "energy_above_hull_meV_per_atom": 0, "magnetic_order": "none"}, "notes_on_the_results": {"notes": ["VASP then ran DD-RSH-CAM on two of the defect's structures and on the perfect cell, with the atoms held. Those are the states that were stable in r²SCAN or might become so, and the hybrid hasn't tested any other charge. The valence-band top is the perfect cell's highest level, moved by r²SCAN's step from its k-point to the true top, and the gap of 9.1 eV is DD-RSH-CAM's by our DFT code. DD-RSH-CAM's share of exact exchange falls from 100% at short range to 37% at long range, which is the inverse of the crystal's electronic permittivity, and is half way between at 0.4 Å.", "As the Fermi level rises through the gap, the defect's charge goes from +1 to 0. (+1/0) is shallow: no deeper state of its electron was found, and a hydrogen-like model with a calculated band mass of 0.52 free-electron masses binds it by roughly 0.14 eV. No negative state was found to be stable in the gap.", "Counting from the valence-band top, the study from r²SCAN's energies, in HSE06's gap of 6.7 eV, has (+1/0) shallow, about 0.14 eV from the conduction-band bottom by a hydrogen-like model.", "At a charge of +1, it has 8 Li at 2.10 to 2.13 Å and 6 O at 2.17 to 2.22 Å.", "In DD-RSH-CAM some of the charge is in a band at a charge of 0, so that state is left out.", "These further numbers aren't settled. A state at a charge of 0 isn't counted, since some of the charge is in a band. If it is counted, then by DD-RSH-CAM's own states, at +1 and 0, (+1/0) lies 0.52 eV below the conduction-band bottom. The energy of so spread an electron depends on the cell. At its one k-point, the perfect crystal's lowest empty level lies 0.65 eV above the conduction-band bottom, and the electron gains up to 0.75 eV by exchange with itself.", "A shallow level's depth isn't the hybrid's own, since the model takes its mass and permittivity from the study in r²SCAN. In our tests on nine oxides of Zn, Cd or main-group metals, DD-RSH-CAM's gap was always wider than the measured one, by 0.7 eV on average. So this gap may be too wide, and levels may lie nearer one edge or both than is given."]}, "run_times": {"this_property": ["Our DFT code, r²SCAN DFPT permittivity and Born charges with their ground state (3 atoms, 7×7×7 k-mesh): 1 s on 4 vCPUs (AMD EPYC).", "Our DFT code, RPA@r²SCAN dielectric matrix at one q-point with its ground state (3 atoms, 16 k-points, 215 empty bands, 150 eV screening cutoff): 3 s on 4 vCPUs (Intel Xeon).", "Our DFT code, DD-RSH-CAM single point (3 atoms, 6×6×6 k-mesh): 7 s on 16 vCPUs (Intel Xeon).", "Our DFT code, DD-RSH-CAM's screened stand-in single point with band energies (3 atoms, 6×6×6 k-mesh, bands at 1 k-point): 3 s on 16 vCPUs (Intel Xeon).", "Our DFT code, r²SCAN single point (3 atoms, 7×7×7 k-mesh): 1 s on 4 vCPUs (AMD EPYC).", "Our DFT code, HSE06 single point with band energies (3 atoms, 6×6×6 k-mesh, bands at 1 k-point): 3 s on 16 vCPUs (Intel Xeon).", "Our DFT code, r²SCAN single point with band energies (3 atoms, 9×9×9 k-mesh, bands at 4 k-points): 1 s on 4 vCPUs (AMD EPYC).", "Our DFT code, r²SCAN DFPT Γ-point phonons, permittivity and Born charges with their ground state (3 atoms, 7×7×7 k-mesh): 3 s on 4 vCPUs (AMD EPYC).", "pydefect, finite-size charge corrections, 4 runs: 2 to 3 s each on 4 vCPUs, summing to 9 s.", "Its runs, timed or not, include those on the perfect crystal, and the semilocal search for the defect's structures."]}}